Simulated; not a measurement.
{"formula": "VNiZn", "space_group": "Pmmn", "property": "magnetocrystalline anisotropy and orbital moments", "method": {"name": "r²SCAN with spin–orbit coupling, in the projected form, by second variation, summed by tetrahedra", "program": "dft", "known_error": "On 20 ferromagnetic metals in our tests, given their measured structures and orders, it had the measured easy direction for 16 and the anisotropy constant within a factor of two for 10, but another order can reverse its sign. r²SCAN has no unique form for spins that can tilt. On 60 random magnets with small cells, in the DFT code but with smearing, older PAW data and coarser k-meshes, the spin–orbit part in its multicollinear form, which we trust less, differed from the projected form's by a median of 21%, and had the other sign for 6. In the projected form, second variation came within 10% of self-consistent runs for 56 of the 58 of those that had both."}, "notes": ["In the calculated order, spins are opposed in all of the V–V pairs at 2.58 Å and in none at 2.82 Å. The real crystal's pattern can be another.", "An element's sites are numbered as they come in the structure."], "caution": "The crystal's structure or ground state is in some doubt; see the notes after the results.", "structure": {"origin_choice": 2, "cell": {"a": 2.817, "b": 3.09, "c": 8.523}, "sites": [["V", "2a", 0.25, 0.25, 0.0887], ["Ni", "2a", 0.25, 0.25, 0.7537], ["Zn", "2a", 0.25, 0.25, 0.4096]], "relaxed_in": "r²SCAN", "starting_structure": "a calculated one from the Alexandria database"}, "values": {"anisotropy_constant_MJ_per_m3": 0.015, "anisotropy_energy_meV_per_magnetic_atom": 0.0034, "easy_axis": "a", "hard_axis": "c", "direction_is_clear_of_the_k_point_error": false, "orbital_moments_μB": {"spins along a": {"V": -0.003}, "spins along b": {"V": -0.002}}}, "ground_state": {"method": "r²SCAN", "program": "dft", "energy_above_hull_meV_per_atom": 55, "magnetic_order": "antiferromagnetic", "kind_of_order_is_decided_in_this_method": false}, "notes_on_the_results": {"notes": ["Spin–orbit coupling is added to the collinear state by second variation. In r²SCAN the spin moments within atomic spheres are V ±0.52, Ni ±0.04 μB.", "The easiest direction comes out as a. Spins along b cost 0.0034 meV per magnetic atom more, and along c, the hardest, 0.0378. The barrier between the first two is K = 0.015 MJ/m³, to within about 0.078 from the k-points and how they are summed. K is too near its error, so which direction is easier isn't settled.", "In meV per magnetic atom, the energy along b less that along a is made of +0.0022 from spin–orbit coupling in second variation with smearing, +0.0004 from removing the smearing and +0.0008 from the dipolar fields between the atoms (without a sample's shape). Half the change in each element's spin–orbit energy is V +0.0046, Ni −0.0019, Zn −0.0004. That splits what two elements cause together equally between them, and would add up to the first part if second order were exact.", "Orbital moments are means over a site's atoms, projected on orthogonalised (Löwdin) atomic orbitals, in second variation, and positive where parallel to the atom's spin.", "The dipolar part is summed over the spin density of the run without spin–orbit coupling. It leaves out each atom's field on itself, taking an atom to be all the points that lie nearest to it. With touching spheres as the atoms, it would be +0.0009 meV per magnetic atom, in place of +0.0008.", "In its projected form, r²SCAN sees the spin density only along the direction that is being tested, so a tilt of the spins away from that direction has no exchange field.", "The finest k-mesh has 2,880 points. The directions' energies are summed on it by tetrahedra, which have no smearing but converge more slowly with the k-mesh. The density, the spin and orbital moments and the elements' shares have a Gaussian smearing of 0.1 eV. The PAW data and the cutoff, of 528 eV, are the defaults of the DFT code.", "The anisotropy is for 0 K, and includes the dipolar energy. We haven't tested the orbital moments against measurements. The anisotropy belongs to the distorted crystal, and can be quite different in space group P4/nmm, with which the relaxation began.", "The remaining notes are on the crystal's structure and ground state.", "The crystal's relaxation began in space group P4/nmm with 6 atoms in the primitive cell, and didn't keep that symmetry.", "The magnetic order is undecided, since the lowest states are too close to rank with confidence. DFT often gives a metal weak moments that the real one lacks, so this one's may not be real.", "The pattern of the opposed spins is in doubt, since the order that was lowest in rougher runs seems to lack a change of structure by which the ground state gained.", "Against the structure on which the magnetic orders were first compared, the lowest one's relaxation strains the crystal by up to 4.8%."]}, "run_times": {"this_property": ["r²SCAN single point (12 atoms, 360 k-points, spin-polarised): 41 s on 8 vCPUs (Intel Xeon).", "NumPy and SciPy, dipolar sum over the spin density: 5 s on 8 vCPUs (Intel Xeon).", "r²SCAN single point with force-theorem magnetic anisotropy, continued from the converged state (12 atoms, 360 k-points, 2,880-point k-mesh for the non-self-consistent bands, spin-polarised): 7.8 min on 8 vCPUs (Intel Xeon).", "Together these used 68 vCPU-minutes."]}}